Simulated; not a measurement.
{"formula": "AuTeI", "space_group": "P2_1/c", "property": "relaxed structure and ground state", "method": {"name": "PBE", "program": "dft", "in_general": "The crystal is relaxed with density functional theory in a plane-wave PAW code, using PBE, a GGA functional, with spin. DFT starts from a learned potential's guess (PET-MAD or PET-OMat) where that lies near the starting structure, and from the starting structure too where the guess goes far. A few collinear magnetic orders are tried wherever a moment survives, and the relaxation keeps the starting symmetry unless such an order lowers it. All this is at 0 K, for perfectly ordered crystals, without zero-point energy, spin–orbit coupling, a Hubbard U or long-range dispersion forces.", "caveats": ["Spin–orbit coupling, which is left out, may narrow this gap. In our tests on 207 iodides, pooled over methods from PBE and r²SCAN to hybrids and G₀W₀, it took 0.2 eV off the gap in the median, and up to 0.5."]}, "values": {"volume_Å3_per_atom": 37.7, "density_g_per_cm3": 6.63, "formation_energy_eV_per_atom": -0.145, "band_gap_eV": 1.05, "least_direct_gap_eV": 1.09, "magnetic_order": "none"}, "structure": {"cell": {"a": 8.021, "b": 7.899, "c": 7.412, "beta": 105.6}, "sites": [["Au", "4e", 0.0414, 0.1328, 0.2681], ["Te", "4e", 0.1479, 0.6424, 0.9857], ["I", "4e", 0.3056, 0.0633, 0.114]], "relaxed_in": "PBE", "starting_structure": "a measured one from the Crystallography Open Database", "before_relaxation": {"space_group": "P2_1/c", "cell": {"a": 7.313, "b": 7.624, "c": 7.255, "beta": 106.26}, "sites": [["Au", "4e", 0.0346, 0.1395, 0.263], ["Te", "4e", 0.172, 0.6301, 0.991], ["I", "4e", 0.3242, 0.0857, 0.1108]]}}, "measured": ["Measured at an unlisted temperature: a = 7.313 Å, b = 7.624 Å, c = 7.255 Å and β = 106.26° (Fenner and Mootz, Journal of Solid State Chemistry, 1978; COD 1510182). The relaxed volume is 16.5% larger. In the measured cell, the relaxed fractional coordinates put every atom within 0.23 Å of its measured place."], "notes_on_the_results": {"notes": ["Relaxed AuTeI: space group P2_1/c, 12 atoms in the primitive cell, 37.70 Å³ per atom, 6.63 g/cm³", "Neighbours: Au has 3 Te (1 at 2.67, 1 at 2.71 and 1 at 2.73 Å) and 1 I at 2.72 Å [AuTe₃I square, angles 76 to 101°]. Te has 3 Au (1 at 2.67, 1 at 2.71 and 1 at 2.73 Å). I has 1 Au at 2.72 Å.", "The strongest bonds, judged by their lengths, form layers, and the shortest contact between those is I–I at 4.05 Å.", "DFT ends in this structure both from the starting structure and from a learned potential's guess.", "Formation energy: −0.145 eV per atom, from fcc Au (space group Fm-3m), trigonal Te (space group P3_121) and solid I₂ (space group Cmce).", "Magnetism: no moments survive from a start with parallel spins.", "Band gap (PBE): 1.05 eV, indirect, from a point near k = (0.07, 0.33, −0.22) to a point near k = (0, 0.39, 0). At their nearest, the two edges' k-points lie 0.19 Å⁻¹ apart. The least direct gap is 1.09 eV, at a point near k = (0.03, 0.39, 0.08). Spin–orbit coupling, which is left out, may narrow this gap. In our tests on 207 iodides, pooled over methods from PBE and r²SCAN to hybrids and G₀W₀, it took 0.2 eV off the gap in the median, and up to 0.5. Here k is in the reciprocal axes of the conventional cell."]}, "run_times": {"this_calculation": ["PBE single point, 2 runs (12 atoms, spin-polarised): 15 s (30 k-points) and 16 s (3×3×3 k-mesh) on 4 vCPUs (AMD EPYC).", "PBE relaxation, 2 runs (12 atoms): 17 s (90 k-points, 2 steps) and 33 s (48 k-points, 11 steps) on 16 vCPUs (Intel Xeon).", "PBE relaxation, 3 runs (12 atoms): from 13 s (16 k-points, 7 steps) to 22 s (16 k-points, 8 steps) on 4 vCPUs (AMD EPYC), summing to 52 s.", "PBE single point with band energies, 2 runs (12 atoms, 3×3×3 k-mesh): 11 s (bands at 75 k-points) and 11 s (bands at 85 k-points) on 16 vCPUs.", "PBE single point with band energies, 2 runs (12 atoms, 3×3×3 k-mesh): 30 s (bands at 15 k-points) and 77 s (bands at 61 k-points) on 4 vCPUs (Intel Xeon).", "Together these used 32 vCPU-minutes."]}}